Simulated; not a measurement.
{"title": "Diffusion of Si through Cu, by vacancies", "series": ["Guests in Cu, on the host's site", "Si in elemental metals, on the host's site"], "method": "Plane-wave PAW DFT in our DFT code, in a neutral periodic cell of the ideal crystal, of fixed size, at 0 K, with no zero-point energy or spin–orbit coupling. The learned potential PET-MAD-S 1.6 proposed starting structures, and gives none of the values. r²SCAN relaxed them with quicker settings: a 2×2×2 k-mesh, a smearing of 0.2 eV, coarser grids, larger cores for a host's late metals, and plane waves that fade out around 390 eV. r²SCAN's energies are single points at those structures, on a 6×6×6 mesh (interpolated from a coarser one) with that cutoff at 450 eV and a search for lower electronic and magnetic states, and are extrapolated from a smearing of 0.1 eV to none. PBEsol, RPBE and optB86b-vdW gave single points on the coarse mesh, with spin only where r²SCAN has moments and with those structures stretched to each one's own lattice, and take r²SCAN's correction for the mesh.", "search": "The potential found 3 forms and tried 16 paths between them. r²SCAN then made 4 relaxations, screened the saddles that could matter by single points, and made 2 climbing-image elastic bands, from bent starts. No saddle's vibrations were calculated. The search allows one vacancy, within 4.6 Å of the guest, and at most one host atom on a wrong site, so it leaves out clusters of vacancies. This is diffusion through the perfect lattice, while in a real film grain boundaries are often much faster.", "definitions": "The migration barrier is the highest saddle of the lowest path found on which the guest can travel without end, over the defect's lowest form. The pair has to travel as a whole, so the vacancy must also get round the guest, or leave it and come back. A binding energy is positive where the two attract. The activation energies are the highest saddle over the lone guest on its site, with and without the cost of making the vacancy, and hold at low temperature while few guests are paired. But where a vacancy costs less than the binding energy, most guests on these sites are paired in equilibrium, so the one with equilibrium vacancies counts from the pair, and equals the migration barrier. Clusters aren't allowed for. A guest that prefers another sort of site has to pay that difference too. A removed host atom joins the host. A relaxation volume is by how much the defect would swell a free crystal, and directions are on the conventional cell's three axes.", "known_errors": "Against measurements, the main method's activation energies were 7% off on average (0.23 eV, and at worst 32% too low, for Pt in Pt) for self-diffusion in 9 metals, and 6% off on average (0.22 eV, and at worst 17% too high, for Al in Zr) for 14 solutes in Ni, W, Ti and Zr. Differences between guests in one host were off by 0.28 eV, which is 74% of their mean size, and 10 of the 11 over 0.3 eV had the right sign. That misses our mark for the differences. The barrier wasn't checked apart from the other terms. In tests, a final mesh 1.6 times as dense moved 9 barriers by 0.01 eV on average (0.4% of their size, and 0.03 eV at most), and 21 vacancies' formation energies by 0.03 eV on average (1.4% of their size, and 0.13 eV at most). Cells of twice the size moved 14 barriers by 0.09 eV on average (3.0% of their size, and 0.39 eV at most), and 12 vacancies' formation energies by 0.07 eV on average (2.3% of their size, and 0.29 eV at most). VASP in our DFT code's place moved 7 barriers by 0.01 eV on average (0.3% of their size, and 0.02 eV at most), and 4 vacancies' formation energies by 0.01 eV on average (0.3% of their size, and 0.02 eV at most). The search can miss a lower path or form. Of 53 routes that a test searched again, twice as hard and with other potentials, 4 ended with a saddle or a resting form over 0.1 eV lower, and 2 with one that much higher, by up to 23% of the barrier. Binding energies are less sure in proportion. The denser mesh moved 7 of them by 0.03 eV on average (9% of their size, and 0.06 eV at most), and the larger cells moved 10 by 0.04 eV (10%, and 0.14 eV at most).", "host": {"name": "Cu", "structure": "face-centred cubic", "space_group": "Fm-3m (225)", "r²SCAN lattice constants, Å": [3.576, 3.576, 3.576], "r²SCAN bulk modulus, GPa": 162, "supercell": "108 sites, at least 10.73 Å from their images"}, "values": {"migration barrier, eV": {"r²SCAN": 0.76, "PBEsol": 0.71, "RPBE": 0.64, "optB86b-vdW": 0.63}, "vacancy's formation energy, eV": {"r²SCAN": 1.16, "PBEsol": 1.25, "RPBE": 0.96, "optB86b-vdW": 1.14}, "activation energy with equilibrium vacancies, eV": {"r²SCAN": 1.79, "PBEsol": 1.81, "RPBE": 1.49, "optB86b-vdW": 1.64}, "binding energy of the lowest pair, eV": {"r²SCAN": 0.13, "PBEsol": 0.15, "RPBE": 0.11, "optB86b-vdW": 0.13}, "activation energy at a fixed concentration of vacancies, eV": {"r²SCAN": 0.63, "PBEsol": 0.56, "RPBE": 0.53, "optB86b-vdW": 0.5}, "r²SCAN binding energy of a pair 4.38 Å apart, partly with the quicker settings, eV": 0.01, "the path's highest hop that moves the guest": {"in which": "the guest moves 2.51 Å", "its top over the lowest pair, eV": {"r²SCAN": 0.76, "PBEsol": 0.7, "RPBE": 0.64, "optB86b-vdW": 0.63}}, "directions": "That barrier is for travel in all three dimensions.", "agreement": "r²SCAN, PBEsol, RPBE and optB86b-vdW put the migration barrier from 0.63 to 0.76 eV, a spread of 17% of r²SCAN's value."}, "rates": {"about": "Each is log₁₀ of a rate in s⁻¹, as ν exp(−E/kT) with that functional's energy. ν is 4.7 THz, the frequency in a sine-shaped well of the limiting hop's r²SCAN height, length and mass. That leaves out the entropy and the number of equivalent hops, which can add two or more decades, and an error of 0.1 eV is 0.75 decades at 400 °C.", "one pair's passages over the highest saddle": {"100 °C": {"r²SCAN": 2.4, "PBEsol": 3.1, "RPBE": 4.0, "optB86b-vdW": 4.1}, "400 °C": {"r²SCAN": 7.0, "PBEsol": 7.4, "RPBE": 7.9, "optB86b-vdW": 7.9}, "800 °C": {"r²SCAN": 9.1, "PBEsol": 9.3, "RPBE": 9.7, "optB86b-vdW": 9.7}}, "one guest atom's, with equilibrium vacancies": {"100 °C": {"r²SCAN": -11.5, "PBEsol": -11.8, "RPBE": -7.5, "optB86b-vdW": -9.5}, "400 °C": {"r²SCAN": -0.7, "PBEsol": -0.9, "RPBE": 1.5, "optB86b-vdW": 0.4}, "800 °C": {"r²SCAN": 4.3, "PBEsol": 4.2, "RPBE": 5.7, "optB86b-vdW": 5.0}}}, "the lowest form, in r²SCAN": {"form": "The guest is on a site of Cu, 0.01 Å from its centre. Empty site: Cu (2.5 Å from the guest).", "guest's nearest atoms' distances, Å": {"Cu": [2.48, 2.48, 2.48, 2.48, 2.51, 2.51, 2.52, 2.52, 2.53, 2.53, 2.53]}, "guest's Bader charge, e": 0.12, "guest's Bader volume, Å³": 13.7, "guest's moment, μB": 0.0, "relaxation volume, Å³": -3.2, "atoms around the guest (x y z from it, Å)": "Cu 1.77 -1.74 0.02; Cu 0.02 -1.74 1.77; Cu 1.77 1.74 0.02; Cu 0.02 1.74 1.77; Cu 1.77 0.00 -1.78; Cu -1.78 0.00 1.77; Cu -1.78 0.00 -1.78; Cu -0.01 -1.78 -1.79; Cu -1.79 -1.78 -0.01; Cu -0.01 1.78 -1.79; Cu -1.79 1.78 -0.01"}, "the highest saddle, in r²SCAN": {"on a hop in which": "the guest moves 2.51 Å", "guest's nearest atoms' distances, Å": {"Cu": [2.28, 2.28, 2.29, 2.29, 2.72, 2.72, 2.74, 2.74]}, "guest's Bader charge, e": 0.33, "guest's Bader volume, Å³": 14.8, "guest's moment, μB": 0.0, "relaxation volume, Å³": -1.2, "atoms around the guest (x y z from it, Å)": "Cu 0.89 1.90 -0.89; Cu 0.89 -1.90 -0.89; Cu -0.91 1.90 0.90; Cu -0.90 -1.90 0.90; Cu 0.83 0.00 -2.59; Cu 2.59 0.00 -0.83; Cu -0.84 0.00 2.61; Cu -2.61 0.00 0.84; Cu 2.66 1.79 0.91; Cu -0.91 1.79 -2.66; Cu 2.66 -1.79 0.91; Cu -0.91 -1.79 -2.66; Cu 0.89 1.79 2.67; Cu -2.67 1.79 -0.89; Cu -2.67 -1.79 -0.89; Cu 0.89 -1.79 2.67"}, "path": {"about": "Energies here are r²SCAN's with the quicker settings, over form A, which is the lowest with the final ones. These hops can be repeated without end, and each round advances the guest by 1.26 Å along [0 1 -1] on average.", "forms": {"A": {"energy, eV": 0.0, "form": "The guest is on a site of Cu, 0.01 Å from its centre. Empty site: Cu (2.5 Å from the guest)."}}, "hops": [{"from": "A", "to": "A", "in which": "the guest moves 2.51 Å", "top, eV": 0.82}, {"from": "A", "to": "A", "in which": "an atom of Cu moves 2.42 Å", "top, eV": 0.72}]}, "run_times": ["r²SCAN relaxation of the perfect supercell, in our DFT code (108 atoms): 44 s on 16 vCPUs (AMD EPYC).", "r²SCAN single points at the full cutoff, on the fine mesh with a search for lower electronic states, and on the coarse mesh, in our DFT code, 6 runs (107 to 108 atoms): 1,028 to 1,870 s each on 16 vCPUs (AMD EPYC, Intel Xeon).", "single points in PBEsol, RPBE, optB86b-vdW, in our DFT code, 4 runs (107 to 108 atoms): 155 to 1,153 s each on 8 vCPUs (AMD EPYC).", "relaxations of a reference crystal or molecule in each functional, in our DFT code, 4 runs (1 to 8 atoms): 6 to 13 s each on 8 vCPUs (AMD EPYC).", "a search for forms and paths with the learned potential PET-MAD-S 1.6, which only proposes structures (107 atoms): 204 s on 8 vCPUs (AMD EPYC).", "a stretch of the search for the lowest path, which is many r²SCAN relaxations and elastic bands, in our DFT code (107 atoms): 491 s on 16 vCPUs (AMD EPYC).", "a search for single sites' forms with the learned potential PET-MAD-S 1.6, which only proposes structures, 2 runs (107 to 108 atoms): 51 to 131 s each on 4 vCPUs (AMD EPYC, Intel Xeon).", "r²SCAN relaxations of one site, in our DFT code, 2 runs (107 to 108 atoms): 48 to 58 s each on 8 vCPUs (AMD EPYC).", "r²SCAN single points at the full cutoff, on the fine mesh with a search for lower electronic states, and on the coarse mesh, in our DFT code (108 atoms): 615 s on 32 vCPUs (AMD EPYC)."]}